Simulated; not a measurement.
{"formula": "Co2FeGe", "space_group": "Fm-3m", "property": "optical response and colour of a metal", "method": {"name": "r²SCAN", "program": "dft", "known_error": "In our tests on 21 metals, its reflectance near 633 nm missed the measured one by 4 percentage points in the median, but by 19 to 28 in copper, TiN and AuAl₂, and in an earlier test by 38 in VN."}, "notes": ["The spectrum is that of independent particles, without local fields or spin–orbit coupling. The free electrons' damping isn't calculated, but taken as 0.1 eV. The transitions between bands are smeared by 0.1 eV, and their lifetimes, which would smooth peaks and dips, are left out.", "A reflectance is a flat surface's at normal incidence, and the colour is that of its mirror reflection in daylight. They and ε are means over polarisations. The film is free-standing and has that mean ε, and the sunlight is AM1.5G. The sphere is far smaller than the wavelength, and a value for a range is a mean over photon energy. The dip is the lowest clear local minimum from 390 to 750 nm, and its place is only rough.", "These are the figures of the magnetic order that is given, and can change much with that order. The plasma energy and colour can be far off if the moments are false.", "The lowest plasmon is taken as the first energy at which ε₁ rises through zero with an ε₂ under 2, or under 5 if that zero is sharp. The strongest peak of energy loss can lie far higher.", "The remaining notes are on the crystal's structure and ground state.", "r²SCAN can give a metal moments that are too large, or that the real one lacks, and can choose the wrong order."], "values": {"unscreened_plasma_energy_of_free_electrons_eV": 5.92, "lowest_plasmon_eV": 1.22, "interband_onset_eV": null, "width_of_clear_window_above_plasmon_eV": 0.08, "reflectance_percent": {"450 nm": 43, "550 nm": 66, "633 nm": 57, "650 nm": 57}, "permittivity_at_633_nm": {"ε1": 13, "ε2": 33}, "dip_in_reflectance": {"wavelength_nm": 450, "reflectance_percent": 43}, "interband_ε2": {"0.5 eV": 13, "0.75 eV": 2.7, "1 eV": 1.2, "1.25 eV": 0.81, "1.5 eV": 7.6, "2 eV": 34, "3 eV": 15, "5 eV": 8.7}, "colour_CIELAB": {"L*": 84, "a*": -13, "b*": 15, "C*": 20}, "sunlight_absorbed_by_an_opaque_piece_percent": 42, "daylight_through_a_10_nm_film_percent": 13, "absorption_of_a_small_sphere_in_water_um2_per_um3": {"400 to 700 nm": 13, "700 to 1350 nm": 7.2}, "mean_interband_ε2_from_800_to_2500_nm": 3.3}, "structure": {"cell": {"a": 5.703}, "sites": [["Co", "8c", 0.25, 0.25, 0.25], ["Fe", "4a", 0, 0, 0], ["Ge", "4b", 0.5, 0.5, 0.5]], "relaxed_in": "r²SCAN", "starting_structure": "a calculated one from the Materials Project"}, "ground_state": {"method": "r²SCAN", "program": "dft", "energy_above_hull_meV_per_atom": 0, "magnetic_order": "ferromagnetic"}, "notes_on_the_results": {"notes": ["With the transitions between bands, the lowest plasmon lies at 1.22 eV, where the mean ε₁ rises through zero and ε₂, with the free electrons' part, is 2.7. With such a loss a zero counts only if its width is under a fifth of its energy, and this one's is 0.08 eV, which depends on the assumed damping.", "Up to 8 eV, the mean ε₂ of the transitions between bands has local peaks of 37 at 2.1 eV, 16 at 3.2 eV, 8.7 at 5.1 eV and 9.8 at 6.3 eV. It is already over 1 at 0.3 eV, the lowest energy that is looked at, so no onset is given. But it falls under 1 higher up. Counting only energies below 5 eV, it stays there longest from 1.08 eV, and that stretch ends at 1.30 eV. It stays under 1 from the plasmon up to 1.30 eV, which is a clear window of 0.08 eV, less than the transitions are smeared by.", "Between 0.5 and 5 eV, a small sphere of it in water absorbs with its most prominent peak at 1.17 eV, where its cross-section for each volume is 41 μm² per μm³ and ε is −3.0 + 3.0i. The sphere's plasmon needs ε₁ near −3.5 and a small ε₂."]}, "run_times": {"this_property": ["r²SCAN single point with independent-particle optics (4 atoms, 17×17×17 k-mesh, 31 empty bands, spin-polarised): 8.1 min on 4 vCPUs (Intel Xeon)."]}}